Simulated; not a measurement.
{"material": "amorphous Al₅₅Hf₄₅ oxide", "nominal_atomic_percent": {"Al": 20.18, "Hf": 16.51, "O": 63.3}, "how_its_cells_were_made": "The learned potential PET-MAD-S 1.6 cooled 6 melts of about 99 atoms (starting temperature 3900 to 4500 K) at 86 to 99 K/ps, with its pressure corrected to DFT's, to 45% of their starting temperature, and then to 300 K in a few ps. VASP, in r²SCAN+rVV10 without spin, then relaxed each glass's atoms and volume at 0 K. Springs kept the hot anions from pairing. So fast a quench leaves more disorder than a real glass has, and the composition may really crystallise or unmix.", "cells": 6, "density": {"method": "The volume that VASP's r²SCAN+rVV10 gave after the learned potential's quench.", "known_error": "It was 4% from the measured density (root mean square) in 45 oxide glasses and dense films.", "g_per_cm3": 6.49}, "thermal_conductivity": {"method": "Calculated by the harmonic theory of Allen and Feldman, in r²SCAN+rVV10 without spin, by our plane-wave PAW DFT code. That relaxed each cell's atoms again at its volume, to 0.003 eV/Å, and found its force constants by perturbation theory, at 500 eV and Γ. They were interpolated to 4×4×4 wavevectors, with the long-ranged forces of the Born charges. A mode's diffusivity sums its couplings to the others by the heat flux, and we gave that sum's delta function a Gaussian's standard deviation of 1.3 to 1.4 meV, which is four spacings of the lower half of the modes. The modes have Bose–Einstein statistics, and the structure is frozen at every temperature. Anharmonicity, the long free paths of sound waves, any electrons' heat and a film's interfaces are left out.", "known_error": "It usually reads low, and it failed its check on films. For about 55 bulk oxide glasses at room temperature, it gave a median 0.8 of the measured value, and 0.65 to 1.1 for eight in ten. About a quarter of those were measured as diffusivities, which we multiplied by our own heat capacities. For 19 oxide and nitride films the median was 0.8 too, but that range was 0.5 to 1.6, and it predicted the changes between one laboratory's films no better than assuming none. In–Zn and In–Ga–Zn oxides read 0.45 to 0.75, and no oxide of Hf or Zr could be checked. Other temperatures are nearly unchecked, and the cold values can be much lower still, as Si₃N₄'s was at 100 K.", "numerical_tests": "In tests on three to fourteen oxide cells each, other k-points, a higher cutoff or HSE06 moved the value at 300 K by under 2%. Twice the atoms moved Al₂O₃'s by 2%, and SiO₂'s by −1 ± 8%. VASP's force constants, with our own sum, agreed within 3% in two cells.", "at_300_k_w_per_m_k": 0.917, "its_standard_error_over_the_cells": 0.003, "by_cell_at_300_k_w_per_m_k": {"1": 0.917, "2": 0.913, "3": 0.91, "4": 0.918, "5": 0.913, "6": 0.931}, "thermal_diffusivity_at_300_k_mm2_per_s": 0.365, "by_temperature_w_per_m_k": {"100 K": 0.376, "150 K": 0.565, "200 K": 0.717, "250 K": 0.832, "300 K": 0.917, "400 K": 1.03, "500 K": 1.09, "600 K": 1.13}}, "minimum_thermal_conductivity": {"method": "Cahill and Pohl's formula, for comparison, with the speeds of sound from Voigt's averages of VASP's r²SCAN+rVV10 elastic constants. For those a learned potential proposed how the ions follow a strain.", "known_error": "For about 75 oxides and nitrides, the value at 300 K was a median 1.0 times the measured one, and 0.7 to 1.6 for eight in ten. Such cells' Young's moduli average about a fifth under the measured ones, so the speeds are probably a tenth low.", "longitudinal_and_transverse_speeds_km_per_s": [5.66, 3.05], "at_300_k_w_per_m_k": 1.1, "at_high_temperature_w_per_m_k": 1.3}, "thermodynamics": {"method": "Our harmonic sums over the same r²SCAN+rVV10 modes of our DFT code, at constant volume.", "known_error": "They weren't checked against measurements. They leave out anharmonicity, expansion, the glass transition and the configurational entropy.", "heat_capacity_j_per_g_k": {"100 K": 0.138, "150 K": 0.22, "200 K": 0.29, "250 K": 0.345, "300 K": 0.387, "400 K": 0.444, "500 K": 0.477, "600 K": 0.498}, "vibrational_entropy_at_300_k_j_per_k_and_mole_of_atoms": 16.6, "zero_point_energy_mev_per_atom": 79.4}, "vibrations": {"method": "Our sums over the same harmonic r²SCAN+rVV10 modes and Allen–Feldman diffusivities of our DFT code, with the cells pooled. A participation ratio is 1 where all atoms share a mode's energy equally.", "known_error": "They weren't checked against measurements. In four cells of various glasses, VASP's wavenumbers agreed within about 5 cm⁻¹ (root mean square). So small a cell describes the lowest band poorly, and overstates a localised mode's participation ratio.", "columns": ["per cent of the modes", "their mean diffusivity in mm²/s", "per cent of the conductivity at 300 K", "their mean participation ratio at Γ", "per cent of the infrared intensity at Γ, by the Born charges of every cell"], "by_wavenumber_per_cm": {"0 to 50": [1.0, 1.115, 4.2, 0.12, 0.1], "50 to 100": [5.4, 0.506, 10.6, 0.17, 0.5], "100 to 150": [7.5, 0.369, 10.5, 0.2, 1.0], "150 to 200": [6.9, 0.348, 8.9, 0.34, 2.3], "200 to 250": [7.0, 0.359, 9.0, 0.41, 4.5], "250 to 300": [7.2, 0.388, 9.4, 0.43, 6.0], "300 to 350": [7.2, 0.386, 8.9, 0.42, 7.2], "350 to 400": [6.9, 0.361, 7.5, 0.42, 6.7], "400 to 450": [6.7, 0.349, 6.6, 0.4, 8.4], "450 to 500": [6.9, 0.335, 6.0, 0.37, 9.7], "500 to 550": [6.5, 0.319, 4.9, 0.37, 10.8], "550 to 600": [5.7, 0.304, 3.8, 0.35, 9.4], "600 to 650": [5.0, 0.282, 2.8, 0.32, 8.4], "650 to 700": [4.4, 0.271, 2.1, 0.29, 7.0], "700 to 750": [4.1, 0.276, 1.8, 0.26, 5.0], "750 to 800": [3.7, 0.248, 1.3, 0.21, 3.6], "800 to 850": [3.4, 0.225, 0.9, 0.18, 3.8], "850 to 900": [2.7, 0.207, 0.6, 0.13, 3.2], "900 to 950": [1.2, 0.145, 0.2, 0.05, 1.2], "950 to 1000": [0.6, 0.107, 0.0, 0.03, 1.2], "1000 to 1050": [0.1, 0.119, 0.0, null, 0.0]}}, "dielectric_response": {"method": "Perturbation theory in r²SCAN+rVV10 by our DFT code, on a shifted 2×2×2 mesh, with the ions' part from the harmonic modes at Γ. One soft mode can dominate that part in a cell, so these are medians over every cell.", "known_error": "These weren't themselves checked against measurements. In 356 oxide cells both constants were a median 2% above those of a method in VASP, whose static constant erred by about 25% against measured oxides. That one was 1.6 to 1.8 times too high for five of nine films with much La or Zr, and only 0.4 to 0.6 of the four highest measured constants, those of Nb₂O₅, SrTa₂O₆, LaLuO₃ and a bismuth borate.", "electronic_dielectric_constant": 3.57, "static_dielectric_constant": 13.7, "mean_born_charges_e": {"Al": 2.94, "Hf": 4.71, "O": -2.16}}, "run_times": ["r²SCAN+rVV10 relaxation, perturbation theory with a field and Allen–Feldman sums in our DFT code, 6 runs (98 to 101 atoms): 509 to 872 s each on 16 vCPUs (AMD EPYC)."]}